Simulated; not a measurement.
{"formula": "Na2UTiS4", "space_group": "P2/m", "property": "band gap", "method": {"name": "HSE06, without phonons or spin–orbit coupling", "program": "dft", "known_error": "We have no test on such magnets, and in our tests on four magnetic dioxides of actinides HSE06 missed the measured gap by 0.3 eV on average."}, "notes": ["Whether the gap is direct is judged in the zone of the magnetic cell, which is twice as large as the crystal's primitive cell and folds its bands.", "HSE06 can hold up moments and open a false gap in a compound that is really a metal, as many with one d electron or a mixed valence are.", "Spin–orbit coupling, which is left out, splits a partly filled f shell, and may change this gap markedly.", "The remaining notes are on the crystal's structure and ground state.", "A partly filled 5f shell has several states in r²SCAN, and a calculation can end in one that is up to 0.1 eV per atom above the lowest, with another gap and another ranking of the magnetic orders.", "The ground state's moments on uranium are the spins alone, without the orbital moments that spin–orbit coupling brings. The real moments on uranium, and their order, may be quite different, or they may vanish.", "r²SCAN puts the filled 5f levels of uranium too high and the empty ones too low, so the real gap may be much wider than r²SCAN's.", "r²SCAN can choose the wrong magnetic order, or give one to a crystal that really has none."], "caution": "Some of these results are doubtful; see the notes after them.", "values": {"band_gap_eV": 1.11, "gap_type": "indirect", "least_direct_gap_eV": 1.2, "band_gap_with_spin_orbit_eV": null}, "structure": {"cell": {"a": 6.565, "b": 3.858, "c": 7.023, "beta": 108.14}, "sites": [["Na", "1a", 0, 0, 0], ["Na", "1e", 0.5, 0.5, 0], ["U", "1f", 0, 0.5, 0.5], ["Ti", "1g", 0.5, 0, 0.5], ["S", "2m", 0.2581, 0, 0.7328], ["S", "2n", 0.277, 0.5, 0.2859]], "relaxed_in": "r²SCAN", "starting_structure": "a calculated one from the Alexandria database"}, "ground_state": {"method": "r²SCAN", "program": "dft", "energy_above_hull_meV_per_atom": 36, "band_gap_eV": 0.2, "band_gap_with_spin_orbit_eV": 0.15, "magnetic_order": "antiferromagnetic", "kind_of_order_is_decided_in_this_method": false}, "notes_on_the_results": {"notes": ["HSE06's state is the lower of two that were found with the d or f orbitals filled differently, by 6 meV per atom.", "HSE06 with spin–orbit coupling isn't set up here for magnets. The change that the coupling makes in r²SCAN would leave a gap of 1.06 eV, but what it does to this partly filled shell there needn't hold in HSE06.", "The remaining notes are on the crystal's structure and ground state.", "The magnetic order is undecided, since the lowest states are too close to rank with confidence."]}, "run_times": {"this_property": ["HSE06 single point with band energies, 2 runs (16 atoms, 24 k-points, bands at 9 k-points, spin-polarised): 6.6 to 30 min each on 16 vCPUs (Intel Xeon).", "PBEsol+U single point, 2 runs (16 atoms, 8 k-points, spin-polarised): 17 s to 2.5 min each on 4 vCPUs (Intel Xeon).", "PBEsol+U search for the lowest filling of the orbitals (16 atoms, 8 k-points, spin-polarised, light settings): 3.3 min on 4 vCPUs (Intel Xeon).", "Together these used 10 vCPU-hours."]}}